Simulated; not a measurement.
{"formula": "MgPtAu", "space_group": "Cmcm", "property": "electric field gradients and quadrupole couplings", "method": {"name": "r²SCAN", "program": "dft", "known_error": "These runs use's own PAW data, which differ from the ground state's."}, "notes": ["The gradients are for atoms at rest. Vzz is the tensor's principal value of largest size. A coupling is the size of eQVzz/h, for the isotope's tabulated quadrupole moment Q (Stone, IAEA, INDC(NDS)-0833, 2021).", "Spin–orbit coupling is left out, which can move the gradients at and beside Pt and Au. In our tests it moved some heavy elements' by next to nothing, and Bi's in Bi₂Se₃ by over half.", "We haven't compared a gradient at Pt with measurement, so the known error doesn't cover it."], "caution": "Some of these results are doubtful; see the notes after them.", "values": {"sites": {"Mg": {"Vzz_1e21_V_per_m2": 0.22, "asymmetry": 0.7, "isotope": "25Mg", "quadrupole_coupling_size_MHz": 1.08, "highest_NQR_line_MHz": 0.3}, "Pt": {"Vzz_1e21_V_per_m2": 15.1, "asymmetry": 0.13}, "Au": {"Vzz_1e21_V_per_m2": 12.2, "asymmetry": 0.92, "Vzz_axis": "along a", "isotope": "197Au", "quadrupole_coupling_size_MHz": 161, "highest_NQR_line_MHz": 91.4}}}, "structure": {"cell": {"a": 3.953, "b": 12.264, "c": 4.07}, "sites": [["Mg", "4c", 0, 0.1006, 0.25], ["Pt", "4c", 0, 0.7499, 0.25], ["Au", "4c", 0, 0.4191, 0.25]], "relaxed_in": "r²SCAN", "starting_structure": "a calculated one from the Alexandria database"}, "ground_state": {"method": "r²SCAN", "program": "dft", "energy_above_hull_meV_per_atom": 76, "magnetic_order": "none"}, "notes_on_the_results": {"notes": ["By Löwdin's projections in the DFT code, Au's d orbitals hold 9.78 electrons, and dxy + dx²−y² − (dxz + dyz)/2 − dz² is −0.02, with z along the axis of Vzz. These counts move charge from anions to cations, so they compare only between sites with like neighbours, and to about 0.03 electron. A positive imbalance makes Vzz more positive, but uneven p orbitals, which aren't counted, often outweigh it.", "The gradient at Pt is what is left of large parts that cancel.", "The gradient at Au is less sure than the known error says. Those of linear gold(I) were 11 to 38% too small, and those of square-planar gold(III) up to 1.9 mm/s off, most of all where the measured one is near zero.", "At Mg and Pt, a coarser mesh of k-points may change the gradient by up to a quarter, or by 0.04 × 10²¹ V/m² where it is small.", "Where the asymmetry is near 1, Vzz's sign and axis say little."]}, "run_times": {"this_property": ["r²SCAN single point with electric field gradients (6 atoms, 4,200 k-points): 98 s on 4 vCPUs (Intel Xeon).", "r²SCAN single point with electric field gradients on a coarser k-mesh as a check (6 atoms, 1,920 k-points): 35 s on 4 vCPUs (Intel Xeon).", "r²SCAN single point (6 atoms, 864 k-points): 37 s on 4 vCPUs (Intel Xeon).", "Together these used 11 vCPU-minutes."]}}